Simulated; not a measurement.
{"formula": "Ca2TiMoO6", "space_group": "P2_1/c", "property": "Bader charges", "method": {"name": "r²SCAN+U (U = 1.4 eV on Ti and 2.7 eV on Mo), with Bader's analysis of the density", "program": "our DFT code", "known_error": "In our tests on over 100 crystals, our DFT code's and VASP's mean charges of an element differed by 0.01 e in the median, and by about 0.3 e at most, in perchlorates, where our DFT code's match a calculation with all the electrons."}, "notes": ["A Bader charge is not an oxidation state: in a salt it's usually smaller, and in an alloy it also counts how the atoms share the space.", "Our own script averages the atoms' charges, and gives any maximum of the density on a bond between two like atoms of a non-metal or metalloid to those atoms.", "The remaining notes are on the crystal's structure and ground state.", "The gap in r²SCAN+U may be too narrow, but a U on Mo or W can also open a gap in a crystal that is really a metal.", "r²SCAN+U can choose the wrong magnetic order, or give one to a crystal that really has none."], "values": {"mean_charges_e": {"Ca": 1.6, "Ti": 2.37, "Mo": 2.35, "O": -1.32}, "mean_basin_volumes_Å3": {"Ca": 11.4, "Ti": 6.8, "Mo": 10.3, "O": 12.7}}, "structure": {"cell": {"a": 5.43, "b": 5.557, "c": 9.441, "beta": 125.55}, "sites": [["Ca", "4e", 0.2624, 0.048, 0.7489], ["Ti", "2a", 0, 0, 0], ["Mo", "2d", 0.5, 0, 0.5], ["O", "4e", 0.1597, 0.0254, 0.2476], ["O", "4e", 0.2448, 0.7167, 0.0489], ["O", "4e", 0.3388, 0.2065, 0.0454]], "relaxed_in": "r²SCAN+U (U = 1.4 eV on Ti and 2.7 eV on Mo)", "starting_structure": "a guess, made by putting other elements into a known structure and scaling its cell"}, "ground_state": {"method": "r²SCAN+U", "program": "our DFT code", "energy_above_hull_meV_per_atom": 4, "magnetic_order": "antiferromagnetic"}, "run_times": {"this_property": ["Our DFT code, r²SCAN+U single point with Bader charges (40 atoms, 96 k-points, spin-polarised): 3.2 min on 16 vCPUs (Intel Xeon)."]}}